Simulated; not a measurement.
{"formula": "CaCe(CO3)2F", "space_group": "C2/c", "property": "refractive index and optical absorption", "method": {"name": "r²SCAN+U by independent particles, moved to HSE06's gap, without excitons, local fields, phonons or spin–orbit coupling", "program": "dft", "known_error": "We have no test on magnets, and in our tests on 54 other crystals with direct gaps over 1.2 eV, it missed the refractive index measured below the gap by 3% on average."}, "notes": ["Spin–orbit coupling, which is left out, splits a partly filled f shell, and may change the gap and this spectrum markedly.", "The onsets share the error of HSE06's gap. We have no test on such magnets, and in our tests on 44 magnetic insulators of 3d metals HSE06 missed the measured gap by 0.7 eV on average.", "The remaining notes are on the crystal's structure and ground state.", "In our tests on UO₂, CeO₂ and CeF₃, the gap in r²SCAN+U was about 1 to 3 eV too narrow (against the measured gaps in Chen and Kaltsoyannis, J. Phys. Chem. C 126, 11426, 2022; Lukens et al., Chemical Science, 2023; and Itoh et al., Journal of Luminescence, 2009).", "r²SCAN+U can choose the wrong magnetic order, or give one to a crystal that really has none."], "caution": "Some of these results are doubtful; see the notes after them.", "structure": {"cell": {"a": 12.341, "b": 7.113, "c": 18.692, "beta": 102.83}, "sites": [["Ca", "4c", 0.25, 0.25, 0], ["Ca", "8f", 0.0929, 0.2523, 0.4996], ["Ce", "4e", 0, 0.2438, 0.25], ["Ce", "8f", 0.1699, 0.2436, 0.7494], ["C", "8f", 0.0272, 0.1055, 0.886], ["C", "8f", 0.1003, 0.4027, 0.1134], ["C", "8f", 0.2068, 0.4601, 0.3815], ["O", "8f", 0.0101, 0.3219, 0.1204], ["O", "8f", 0.0565, 0.0546, 0.8271], ["O", "8f", 0.0621, 0.2023, 0.6188], ["O", "8f", 0.0846, 0.0623, 0.9502], ["O", "8f", 0.1154, 0.4285, 0.0479], ["O", "8f", 0.1722, 0.455, 0.1705], ["O", "8f", 0.1873, 0.3634, 0.322], ["O", "8f", 0.2005, 0.36, 0.878], ["O", "8f", 0.2328, 0.382, 0.4447], ["F", "4e", 0, 0.586, 0.25], ["F", "8f", 0.1574, 0.0856, 0.2222]], "relaxed_in": "r²SCAN+U (U = 1 eV on Ce)", "starting_structure": "a measured one from the Crystallography Open Database"}, "values": {"refractive_index_at_long_wavelengths": 1.64, "electronic_permittivity": 2.69, "refractive_index_at_589_nm": 1.65, "refractive_index_at_589_nm_by_polarisation": {"along b": 1.62, "along a": 1.62, "perpendicular to the ab plane": 1.71}, "birefringence_at_long_wavelengths": 0.082, "birefringence_at_589_nm": 0.085, "abbe_number": 79, "onset_of_direct_absorption_at_1_per_μm_eV": 5.65, "onset_above_band_gap_eV": 0.94, "onset_of_direct_absorption_at_10_per_μm_eV": 8.0, "direct_absorption_at_589_nm_per_μm": 0, "efficiency_of_an_ideal_solar_cell_0.5_μm_thick_by_direct_absorption_percent": 0.0}, "ground_state": {"method": "r²SCAN+U", "program": "dft", "energy_above_hull_meV_per_atom": 0, "magnetic_order": "ferromagnetic", "kind_of_order_is_decided_in_this_method": false}, "notes_on_the_results": {"notes": ["Every transition is moved up by 2.75 eV, which makes the least direct gap 4.70 eV, as in HSE06. That is also its band gap.", "The transition across r²SCAN+U's least direct gap, at Γ, is forbidden or nearly so: its Kane energy 2|p|²/m is under 0.01 eV. No transition at that point up to 3.0 eV higher has a mean Kane energy of 1 eV.", "Direct absorption that is under 1 per μm, but can still matter in a thick piece, begins at the least direct gap of 4.70 eV.", "Some polarisation reaches 1 per μm at 4.76 eV, and each has done so by 6.52 eV. But they don't all reach it at once until 6.87 eV.", "Up to 12 eV, the mean ε₂, smoothed by 0.1 eV, has peaks of 0.50 at 8.2 eV, 0.95 at 9.3 eV and 4.8 at 10.6 eV.", "The shift exceeds the gap that it corrects, so the strength of the absorption near the edge is uncertain. Where that absorption is strong, the index is uncertain too, even at long wavelengths. In a magnet one shift for all transitions is crude, and those within an ion's own shell, which colour many such crystals, are missing. r²SCAN+U misplaces the f levels of Ce, so the transitions from or to them are unreliable.", "The remaining notes are on the crystal's structure and ground state.", "The magnetic order is undecided, since the lowest states are too close to rank with confidence."]}, "run_times": {"this_property": ["HSE06 single point with band energies (66 atoms, 9 k-points, bands at 5 k-points, spin-polarised): 21 min on 32 vCPUs (AMD EPYC).", "r²SCAN+U single point with independent-particle optics, 2 runs (66 atoms, 54 k-points, spin-polarised): 7.6 min (1 k-point for the optics, 192 empty bands) and 58 min (281 empty bands, k·p interpolation between the k-points) on 16 vCPUs (AMD EPYC).", "Together these used 29 vCPU-hours."]}}